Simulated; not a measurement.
{"formula": "C6H18ClN3O7S", "space_group": "P31c", "property": "effective masses", "method": {"name": "r²SCAN+rVV10 without spin–orbit coupling or phonons, as the bare bands' conductivity masses, averaged over each edge's carriers at 300 K", "program": "The DFT code and BoltzTraP2 26.3.1"}, "notes": ["A carrier's mass is the harmonic mean over directions.", "The distance to the next band is the least at one k-point, among the states within 0.1 eV of the edge.", "The remaining notes are on the crystal's structure and ground state.", "In a crystal of molecules, the gap in r²SCAN+rVV10 was typically 35 to 45% narrower than by G₀W₀ in our tests."], "caution": "Some of these results are doubtful; see the notes after them.", "values": {"electron_mass_mₑ": 0.54, "electron_masses_by_direction_mₑ": {"in the ab plane": 0.5, "along c": 0.63}, "electron_density_of_states_mass_mₑ": 0.53, "effective_density_of_conduction_states_at_300_K_per_cm3": 9.8e+18, "conduction_bottom_at": "Γ", "distance_to_the_next_conduction_band_eV": 1.29, "hole_mass_mₑ": 16, "hole_masses_by_direction_mₑ": {"in the ab plane": 15, "along c": 19}, "hole_density_of_states_mass_mₑ": 21, "effective_density_of_valence_states_at_300_K_per_cm3": 2.4e+21, "valence_top_at": "M", "distance_to_the_next_valence_band_eV": 0.0}, "structure": {"cell": {"a": 8.295, "c": 9.454}, "sites": [["C", "6c", 0.0001, 0.1795, 0], ["C", "6c", 0.0006, 0.8278, 0.0482], ["H", "6c", 0.0013, 0.2963, 0.556], ["H", "6c", 0, 0.8257, 0.1639], ["H", "6c", 0.0323, 0.6665, 0.3921], ["H", "6c", 0.0362, 0.3328, 0.3295], ["H", "6c", 0.1049, 0.6474, 0.5525], ["H", "6c", 0.125, 0.6641, 0.0145], ["O", "2b", "1/3", "2/3", 0.0604], ["O", "6c", 0.0049, 0.2075, 0.8522], ["O", "6c", 0.1378, 0.5631, 0.2678], ["N", "6c", -0.0019, 0.6578, -0.002], ["S", "2b", "1/3", "2/3", 0.2199], ["Cl", "2b", "1/3", "2/3", 0.6653]], "relaxed_in": "r²SCAN+rVV10", "starting_structure": "a measured one from the Crystallography Open Database"}, "ground_state": {"method": "r²SCAN+rVV10", "program": "dft", "energy_above_hull_meV_per_atom": 119, "magnetic_order": "none"}, "notes_on_the_results": {"on_the_method": {"known_error": "We have no test on crystals of molecules or on bands as narrow as its holes', whose masses depend strongly on the functional, and whose real carriers often hop as small polarons."}}, "run_times": {"this_property": ["r²SCAN+rVV10 single point with band energies, 5 runs (72 atoms, 3×3×3 k-mesh): from 17 s (bands at 19 k-points) to 2.1 min (bands at 320 k-points) on 16 vCPUs (AMD EPYC), summing to 5.7 min.", "BoltzTraP2, band interpolation and Boltzmann transport (72 atoms, 13 bands, 113 irreducible k-points): 4 s on 4 vCPUs (AMD EPYC).", "Together these used 91 vCPU-minutes."]}}